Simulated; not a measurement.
{"formula": "TiVIrAl", "space_group": "F-43m", "property": "orbital make-up of the electronic states", "method": {"name": "r²SCAN, with Löwdin's projections of the states", "program": "our DFT code", "known_error": "In our tests on 61 crystals, our DFT code and VASP agreed within 0.05 eV on a centre and 1 point on a share nine times in ten, but another choice of orbitals often changes a share by 10 to 60% of itself, and typically moves a centre by 0.1 eV, or by 0.3 for an early metal's d and 0.7 for a metal's p."}, "notes": ["Our DFT code projects the states on free atoms' orbitals, made orthogonal by Löwdin's method, and our own script averages over energy, so counts and shares are approximate.", "A shell's centre is the mean energy of the middle 80% of its filled states, over all its element's atoms, and its marks are the means around their 10% and 90% points. Its count includes its share of the bonds, so a formally empty shell has one too.", "The shares of the highest filled and the lowest empty state are means over any states that are degenerate with them. Those within 0.3 eV can differ, since a flatter band nearby can outweigh that state.", "The rest of the states lies in shells that aren't named, such as most elements' outer s, or in no orbital, as between the atoms. Most metals' empty p shells aren't projected on, so their neighbours' counts and shares take in part of that weight.", "These states are calculated without spin–orbit coupling, which would split Ir 5d.", "The remaining notes are on the crystal's structure and ground state.", "In an intermetallic compound, boride, carbide or silicide of a transition metal, the gap in r²SCAN can be too wide as well as too narrow.", "r²SCAN can choose the wrong magnetic order, or give one to a crystal that really has none."], "values": {"filled_shells": {"Ti 3d": {"electrons_per_atom": 2.9, "centre_eV": -2.54, "lower_mark_eV": -5.1, "upper_mark_eV": -1.0}, "V 3d": {"electrons_per_atom": 3.9, "centre_eV": -1.92, "lower_mark_eV": -4.4, "upper_mark_eV": -0.9}, "Ir 5d": {"electrons_per_atom": 8.0, "centre_eV": -3.61, "lower_mark_eV": -5.0, "upper_mark_eV": -1.9}, "Al 3p": {"electrons_per_atom": 2.6, "centre_eV": -3.54, "lower_mark_eV": -6.1, "upper_mark_eV": -1.2}}, "shares_within_0.3_eV_of_the_valence_band_top_percent": {"V 3d": 41, "Ti 3d": 27, "Ir 5d": 18, "Al 3p": 2, "the rest": 11}, "shares_within_0.3_eV_of_the_conduction_band_bottom_percent": {"Ti 3d": 49, "V 3d": 35, "Ir 5d": 5, "Al 3p": 3, "the rest": 9}, "shares_of_the_highest_filled_state_percent": {"V 3d": 36, "Ti 3d": 33, "Ir 5d": 18, "the rest": 12}, "shares_of_the_lowest_empty_state_percent": {"Ti 3d": 52, "V 3d": 33, "Al 3p": 4, "Ir 5d": 1, "the rest": 10}, "other_spins_edge_below_the_valence_band_top_eV": 0.63, "other_spins_edge_above_the_conduction_band_bottom_eV": 0.22, "top_and_bottom_have_opposite_spins": true}, "structure": {"cell": {"a": 6.149}, "sites": [["Ti", "4a", 0, 0, 0], ["V", "4c", 0.25, 0.25, 0.25], ["Ir", "4d", 0.75, 0.75, 0.75], ["Al", "4b", 0.5, 0.5, 0.5]], "relaxed_in": "r²SCAN", "starting_structure": "a calculated one from the Open Quantum Materials Database"}, "ground_state": {"method": "r²SCAN", "program": "our DFT code", "energy_above_hull_meV_per_atom": 0, "magnetic_order": "ferromagnetic"}, "notes_on_the_results": {"notes": ["Energies are from the valence-band top, and states are counted down to −12 eV, or −17 for Ti 3d, V 3d and Al 3p. A shell may have gaps between its marks, so its centre is a mean and needn't be a level. Weight in a distant band can pull a mark far out, and the centre too."]}, "run_times": {"this_property": ["Our DFT code, r²SCAN single point with density of states (4 atoms, 8×8×8 k-mesh, 16×16×16 k-mesh for the density of states, spin-polarised): 25 s on 4 vCPUs (AMD EPYC)."]}}